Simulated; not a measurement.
{"formula": "Sc2Co5SnB2", "space_group": "P4/mbm", "property": "magnetic ground state among collinear orders", "method": {"name": "r²SCAN", "program": "dft", "known_error": "On metals of V to Ni other than oxides and halides in our tests, it told rightly whether a magnet has a net moment or is an antiferromagnet in 82 of 96, made strong magnets' net moments 14% too large on average, and gave moments to 13 of 22 that have no magnetic order. Its competing phases and elements may have used any of our builds. Put on one zero, their energies agreed within 0.13 meV per atom in nine of ten, but about one magnetic run in fifty ended in another state."}, "notes": ["The moments are spins alone, and a site's is that within a sphere whose radius is about 0.4 of its atom's shortest bond.", "A label such as Co1 counts that element's sites, in the structure's order.", "The values with spin–orbit coupling rest on a further run, with no atom moved and the spins started along c. All the others leave it out.", "The polarisation is averaged over about 0.1 eV.", "Moments that are too large can reverse the polarisation's sign, as they do in iron.", "r²SCAN puts the magnetic metals Cr, Fe and Co too low in energy beside many of their compounds, so one that has been made can seem unstable, most of all where that element is among its competing phases.", "In our tests r²SCAN made most magnetic metals' net moments too large, a few by over half. A weak moment can be several times too large, and even a large one may not be real."], "caution": "Some of these results are doubtful; see the notes after them.", "structure": {"cell": {"a": 8.86, "c": 3}, "sites": [["Sc", "4g", 0.1768, 0.6768, 0], ["Co", "2c", 0, 0.5, 0.5], ["Co", "8j", 0.0695, 0.2303, 0.5], ["Sn", "2a", 0, 0, 0], ["B", "4g", 0.3821, 0.8821, 0]], "relaxed_in": "r²SCAN", "starting_structure": "a calculated one from the Alexandria database"}, "values": {"magnetic_order": "ferrimagnetic", "kind_of_order_is_decided_in_this_method": false, "net_moment_μB_per_formula_unit": 0.59, "magnetisation_T": 0.058, "site_moments_μB": {"Sc": -0.13, "Co1": -0.64, "Co2": 0.54, "B": -0.03}, "spin_polarisation_at_fermi_level_percent": 40, "with_spin_orbit": {"sizes_of_spin_moments_μB": {"Co": 0.56}, "net_spin_moment_μB_per_formula_unit": 0.64}, "without_it_on_the_same_k_points": {"sizes_of_spin_moments_μB": {"Co": 0.56}, "net_spin_moment_μB_per_formula_unit": 0.64}, "list_of_orders": [{"order": "spins opposed in half of the Co1–Co2 pairs at 2.46 Å, none of the Co2–Co2 pairs at 2.50 Å and none at 3.01 Å", "energy_meV_per_magnetic_atom": -2.0}, {"order": "spins opposed in 5/8 of the Co1–Co2 pairs at 2.46 Å, 1/4 of the Co2–Co2 pairs at 2.50 Å and 1/8 at 3.01 Å", "energy_meV_per_magnetic_atom": -0.4}, {"order": "parallel spins (0.5 μB on only 4/5 of the Co)", "energy_meV_per_magnetic_atom": 0}, {"order": "spins opposed in all of the Co1–Co2 pairs at 2.46 Å, none of the Co2–Co2 pairs at 2.50 Å and 1/4 at 3.01 Å (0.5 μB on only 9/10 of the Co)", "energy_meV_per_magnetic_atom": 3.0}]}, "ground_state": {"method": "r²SCAN", "program": "dft", "energy_above_hull_meV_per_atom": 12}, "notes_on_the_results": {"notes": ["By their coarse meshes of k-points, the list's energies can be several meV off.", "The magnetic order is undecided, since the lowest states are too close to rank with confidence. One of them has opposed spins and no net moment, and the values are for another. Spins are opposed in all of the Co1–Co2 pairs at 2.47 Å and in none of the Co2–Co2 pairs at 2.51 Å.", "This is the lowest state found from 36 collinear starts. The list's distances and energies, per Co, are from rougher runs with fewer k-points, on the structure relaxed from parallel spins. The order that ends lowest has all of Co1–Co2 at 2.46 Å, none of Co2–Co2 at 2.50 Å and none at 3.01 Å opposed. With the two compared states relaxed and with the full k-points, the lowest of them no longer lies lower. The list leaves out further states, from +0.4 up."]}}